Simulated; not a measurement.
{"series": "Scattering at the faces of OsSi (CsCl type), flat and bare", "what_changes": "the face", "about": "These values are gathered from the members' own records, and the series may have further members that aren't given here. A pair of members is compared in the methods that have both. The methods disagree on it if two put it in opposite orders, each by more than any stated margin, and it's otherwise too close to tell if one is within that margin. Signs are counted likewise. A percentage is null where the mean size is within the margin. Agreement between methods doesn't show that they're right.", "quantities": [{"quantity": "drift_lost", "methods_and_checks": ["Plane-wave PAW DFT in the DFT code gave the probabilities with which the face reflects each Bloch state at the Fermi level of a half-infinite crystal into each other one. Boltzmann's equation then gave what that costs a current along the face, with the crystal's own band velocities and one mean free path for all states. Nothing is fitted. Each face is flat, and was relaxed in r²SCAN in its smallest repeat. All methods share those structures. Faces and their endings were chosen by their geometry, and not by their energies. drift_lost is 0 for a face that keeps every electron's velocity along it, and 1 for a diffuse one, and it passes 1 where electrons are turned back. One minus it is the specularity that gives a thick film the same resistivity under Fuchs' boundary condition on this crystal's own Fermi surface. That isn't the one that the free-electron formula would fit, nor the share that keeps its wavevector. The added resistivity times the thickness is for one such face on a film that is much thicker than the mean free path, and doesn't depend on that path. Both are means over the current's directions in the face, unless one is named. A point defect's cross-section is the rise in drift_lost over the flat bare face's, times the area for each defect. The atoms are frozen. Left out are roughness on scales beyond the cell, any conduction by surface states or by a covering layer itself, collisions while an electron lingers at the face, and a thin film's own quantised bands. This method missed its lab check. The main method differed from 14 measured rises in resistivity of thin single-crystal films, of 6 elemental metals, by a factor of 1.8 on average (all too low), with a guessed roughness or cover and the other face diffuse. In the one magnet it was over fourfold too low. It differed from 12 measured effects of covering or roughening a face by a factor of 2.0 on average, and on differences between one metal's covers did hardly better than predicting none. Nearly all of those measurements are from one laboratory. No compound has a firm check. Earlier calculations of scattering at faces missed too. For adsorbates in eight small cells, a cutoff of 570 eV, a thicker slab and a denser self-consistent mesh each moved drift_lost by at most 1.5%, four times the summed k-points by at most 3% (but one bare face's by 7%), and a deeper and finer relaxation by at most 6%. Cells 1.5 times as wide moved it by at most 3% for four rough faces and by +13% for an oxidised one, and raised four lone adsorbates' cross-sections by 0 to 23%. A smearing of 0.2 eV can itself change a face's reflections. Quantum wave packets, in tight-binding models fitted to DFT, were run on wide unrelaxed films 4 to 10 nm thick, with a lifetime of 15 fs. Their rise over the bulk's resistivity was the following multiple of this model's for the same finite film: 1.07 to 1.4 for rough Cu(111) and Cu(100), 1.4 to 1.6 for rough Rh(111), 1.6 to 2.4 for rough Mo(100), 0.8 to 0.9 for flat Cu(111), 1.2 to 1.3 for flat Rh(111), and 1.6 to 1.9 for flat Mo(100). On flat Cu(100) they gave a rise of 2 to 4%, where this model gives under 0.5%."], "members": [{"member": "B2-OsSi(100), ending in Si", "note": "Its own record has a doubt.", "r²SCAN": 0.769, "PBEsol": 0.799, "LAK": 0.733, "PBEsol+SOC": 0.869}, {"member": "B2-OsSi(110)", "note": "Its own record has a doubt.", "r²SCAN": 0.554, "PBEsol": 0.533, "LAK": 0.579, "PBEsol+SOC": 0.386}], "agreement": {"margin": 0.02, "all methods": {"on_each_member's_sign": {"agree": 2, "disagree": 0}, "on_each_pair's_order": {"agree": 1, "disagree": 0}}, "PBEsol against r²SCAN": {"on_each_member's_sign": {"agree": 2, "disagree": 0}, "on_each_pair's_order": {"agree": 1, "disagree": 0}, "mean_difference": 0.0045, "mean_absolute_difference_as_percent_of_the_mean_size": 3.9, "mean_absolute_difference_in_changes_between_members_as_percent_of_their_mean_size": 23.7}, "LAK against r²SCAN": {"on_each_member's_sign": {"agree": 2, "disagree": 0}, "on_each_pair's_order": {"agree": 1, "disagree": 0}, "mean_difference": -0.0055, "mean_absolute_difference_as_percent_of_the_mean_size": 4.6, "mean_absolute_difference_in_changes_between_members_as_percent_of_their_mean_size": 28.4}, "PBEsol+SOC against r²SCAN": {"on_each_member's_sign": {"agree": 2, "disagree": 0}, "on_each_pair's_order": {"agree": 1, "disagree": 0}, "mean_difference": -0.034, "mean_absolute_difference_as_percent_of_the_mean_size": 20.3, "mean_absolute_difference_in_changes_between_members_as_percent_of_their_mean_size": 124.7}}}, {"quantity": "one face's added resistivity times the film's thickness, in µΩ cm nm", "methods_and_checks": ["Plane-wave PAW DFT in the DFT code gave the probabilities with which the face reflects each Bloch state at the Fermi level of a half-infinite crystal into each other one. Boltzmann's equation then gave what that costs a current along the face, with the crystal's own band velocities and one mean free path for all states. Nothing is fitted. Each face is flat, and was relaxed in r²SCAN in its smallest repeat. All methods share those structures. Faces and their endings were chosen by their geometry, and not by their energies. drift_lost is 0 for a face that keeps every electron's velocity along it, and 1 for a diffuse one, and it passes 1 where electrons are turned back. One minus it is the specularity that gives a thick film the same resistivity under Fuchs' boundary condition on this crystal's own Fermi surface. That isn't the one that the free-electron formula would fit, nor the share that keeps its wavevector. The added resistivity times the thickness is for one such face on a film that is much thicker than the mean free path, and doesn't depend on that path. Both are means over the current's directions in the face, unless one is named. A point defect's cross-section is the rise in drift_lost over the flat bare face's, times the area for each defect. The atoms are frozen. Left out are roughness on scales beyond the cell, any conduction by surface states or by a covering layer itself, collisions while an electron lingers at the face, and a thin film's own quantised bands. This method missed its lab check. The main method differed from 14 measured rises in resistivity of thin single-crystal films, of 6 elemental metals, by a factor of 1.8 on average (all too low), with a guessed roughness or cover and the other face diffuse. In the one magnet it was over fourfold too low. It differed from 12 measured effects of covering or roughening a face by a factor of 2.0 on average, and on differences between one metal's covers did hardly better than predicting none. Nearly all of those measurements are from one laboratory. No compound has a firm check. Earlier calculations of scattering at faces missed too. For adsorbates in eight small cells, a cutoff of 570 eV, a thicker slab and a denser self-consistent mesh each moved drift_lost by at most 1.5%, four times the summed k-points by at most 3% (but one bare face's by 7%), and a deeper and finer relaxation by at most 6%. Cells 1.5 times as wide moved it by at most 3% for four rough faces and by +13% for an oxidised one, and raised four lone adsorbates' cross-sections by 0 to 23%. A smearing of 0.2 eV can itself change a face's reflections. Quantum wave packets, in tight-binding models fitted to DFT, were run on wide unrelaxed films 4 to 10 nm thick, with a lifetime of 15 fs. Their rise over the bulk's resistivity was the following multiple of this model's for the same finite film: 1.07 to 1.4 for rough Cu(111) and Cu(100), 1.4 to 1.6 for rough Rh(111), 1.6 to 2.4 for rough Mo(100), 0.8 to 0.9 for flat Cu(111), 1.2 to 1.3 for flat Rh(111), and 1.6 to 1.9 for flat Mo(100). On flat Cu(100) they gave a rise of 2 to 4%, where this model gives under 0.5%."], "members": [{"member": "B2-OsSi(100), ending in Si", "note": "Its own record has a doubt.", "r²SCAN": 18.9, "PBEsol": 18.88, "LAK": 19.05, "PBEsol+SOC": 39.11}, {"member": "B2-OsSi(110)", "note": "Its own record has a doubt.", "r²SCAN": 17.2, "PBEsol": 16.01, "LAK": 18.48, "PBEsol+SOC": 15.46}], "agreement": {"margin": 0.3, "all methods": {"on_each_member's_sign": {"agree": 2, "disagree": 0}, "on_each_pair's_order": {"agree": 1, "disagree": 0}}, "PBEsol against r²SCAN": {"on_each_member's_sign": {"agree": 2, "disagree": 0}, "on_each_pair's_order": {"agree": 1, "disagree": 0}, "mean_difference": -0.605, "mean_absolute_difference_as_percent_of_the_mean_size": 3.4, "mean_absolute_difference_in_changes_between_members_as_percent_of_their_mean_size": 68.8}, "LAK against r²SCAN": {"on_each_member's_sign": {"agree": 2, "disagree": 0}, "on_each_pair's_order": {"agree": 1, "disagree": 0}, "mean_difference": 0.715, "mean_absolute_difference_as_percent_of_the_mean_size": 4.0, "mean_absolute_difference_in_changes_between_members_as_percent_of_their_mean_size": 66.5}, "PBEsol+SOC against r²SCAN": {"on_each_member's_sign": {"agree": 2, "disagree": 0}, "on_each_pair's_order": {"agree": 1, "disagree": 0}, "mean_difference": 9.24, "mean_absolute_difference_as_percent_of_the_mean_size": 60.8, "mean_absolute_difference_in_changes_between_members_as_percent_of_their_mean_size": 1291.2}}}]}